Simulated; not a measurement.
{"formula": "Nb2O5", "space_group": "C2/m", "property": "surface energy and band edges", "of": {"face": "(2 0 -1)", "termination": "O (out of NbO), with Nb (out of NbO2) at 0.54 Å, 2 O (out of NbO2) at 1.12 Å, Nb (out of NbO) at 1.69 Å and 2 O at 2.04 Å beneath it as cut"}, "method": {"name": "r²SCAN on a slab, with HSE06 for the band edges that are marked so", "program": "dft", "known_error": "In our tests on ten faces, ionisation energies were on average 0.4 eV off in HSE06 and 0.8 in r²SCAN, and up to 1.1 and 1.7 too low (MgO), and seven faces' affinities 0.3 and 0.4 eV off on average, and up to 0.9 and 1.2; the surface energy is untested."}, "notes": ["The band edges are the crystal's own, and leave out the face's states in the gap.", "The cut isn't flat, but goes round some atoms.", "The cut breaks 17.4 Nb–O (2.28 to 2.36 Å) bonds per nm², for the two new faces together.", "The slab is bare and stoichiometric. A learned potential (PET-OMat) chose its cut and starting positions, from which r²SCAN relaxed it, with its middle held. A reconstruction may have been missed.", "The remaining notes are on the crystal's structure and ground state.", "The gap in r²SCAN is typically 20 to 30% too narrow, by our tests."], "structure": {"cell": {"a": 28.752, "b": 3.8, "c": 17.712, "beta": 125.08}, "sites": [["Nb", "4i", 0.0203, 0, 0.3707], ["Nb", "4i", 0.0613, 0, 0.1015], ["Nb", "4i", 0.0751, 0, 0.9024], ["Nb", "4i", 0.1122, 0, 0.6332], ["Nb", "4i", 0.1548, 0, 0.3714], ["Nb", "4i", 0.2079, 0, 0.9021], ["Nb", "4i", 0.2476, 0, 0.6325], ["Nb", "4i", 0.3417, 0, 0.8994], ["O", "4i", 0.015, 0, 0.9403], ["O", "4i", 0.0246, 0, 0.7828], ["O", "4i", 0.0522, 0, 0.6481], ["O", "4i", 0.0652, 0, 0.5004], ["O", "4i", 0.0919, 0, 0.3687], ["O", "4i", 0.102, 0, 0.2238], ["O", "4i", 0.1298, 0, 0.0742], ["O", "4i", 0.1447, 0, 0.9132], ["O", "4i", 0.1689, 0, 0.7802], ["O", "4i", 0.1875, 0, 0.6371], ["O", "4i", 0.2082, 0, 0.5012], ["O", "4i", 0.23, 0, 0.3581], ["O", "4i", 0.2734, 0, 0.0615], ["O", "4i", 0.2855, 0, 0.9148], ["O", "4i", 0.3041, 0, 0.7764], ["O", "4i", 0.3311, 0, 0.6404], ["O", "4i", 0.3764, 0, 0.3557], ["O", "4i", 0.4114, 0, 0.0551], ["O", "4i", 0.4255, 0, 0.9113], ["O", "4i", 0.4808, 0, 0.6472]], "relaxed_in": "r²SCAN", "starting_structure": "a calculated one from the Materials Project", "slab": {"atoms": 112, "thickness_A": 27.6, "surface_cell": {"a": 3.8, "b": 15.21, "gamma": 82.8}}}, "values": {"surface_energy_J_per_m2": 0.75, "ionisation_energy_eV": 6.31, "electron_affinity_eV": 4.16, "ionisation_energy_hse06_eV": 6.92, "electron_affinity_hse06_eV": 3.87, "gap_at_face_eV": 1.95, "filled_surface_states_above_valence_top_eV": 0.19, "tensile_surface_stress_averaged_over_directions_N_per_m": 3.4, "outer_atoms_move_out_from_slab_middle_A": {"O": 0.03}}, "measured": ["Measured on Nb2O5 (phase not stated): electron affinity 4.25 eV (from conduction band minimum versus vacuum).", "Measured on Nb2O5 (phase not stated): ionisation energy 7.79 eV."], "ground_state": {"method": "r²SCAN", "program": "dft", "energy_above_hull_meV_per_atom": 0, "magnetic_order": "none"}, "run_times": {"this_property": ["The learned potential PET-OMat, first guess at the structure, which DFT may not use (56 atoms): 14 s on 4 vCPUs (Intel Xeon).", "The learned potential PET-OMat, screening and relaxations of candidate slabs, 5 runs: from 14 s (at most 128 atoms) to 15 min (at most 200 atoms, 5 faces) on 16 vCPUs, summing to 38 min.", "r²SCAN relaxation in a fixed cell (56 atoms, 10 k-points, cell with vacuum, 10 steps): 4 s on one H100 GPU.", "r²SCAN relaxation in a fixed cell, 6 runs (cell with vacuum): from 27 s (56 atoms, 10 k-points, 6 steps) to 16 min (280 atoms, 10 k-points, 10 steps) on 16 vCPUs (AMD EPYC), summing to 25 min.", "r²SCAN single point, 5 runs (56 atoms): from 24 s (4 k-points, cell with vacuum) to 65 s (24 k-points) on 4 vCPUs, summing to 3.9 min.", "r²SCAN single point, 5 runs: from 22 s (56 atoms, 12 k-points, cell with vacuum) to 6.5 min (168 atoms, 30 k-points, cell with vacuum) on 16 vCPUs (AMD EPYC), summing to 13 min.", "r²SCAN single point (280 atoms, 30 k-points, cell with vacuum): 12 min on 32 vCPUs (Intel Xeon).", "r²SCAN single point with band energies, 4 runs: from 11 s (56 atoms, 20 k-points, bands at 1 k-point) to 1.9 min (112 atoms, 12 k-points, bands at 24 k-points, cell with vacuum) on 16 vCPUs (AMD EPYC), summing to 3.9 min.", "HSE06 single point with band energies (56 atoms, 12 k-points, bands at 2 k-points): 57 s on 32 vCPUs (AMD EPYC).", "HSE06 single point, 2 runs (56 atoms, 4 k-points, cell with vacuum): 11 to 14 min each on 16 vCPUs (AMD EPYC).", "Together these used 35 vCPU-hours and 4 s of an H100.", "These runs were for 3 cuts of its faces together."]}}